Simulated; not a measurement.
{"formula": "Ba2TbNbO6", "space_group": "I4/m", "property": "Seebeck coefficient against doping and temperature", "of": {"carriers": "electrons"}, "method": {"name": "Boltzmann equation at a constant relaxation time, on HSE06's bands without spin–orbit coupling, as our own script fitted them to its levels and r²SCAN's", "program": "Our DFT code and BoltzTraP2 26.3.1", "known_error": "In our only tests with gaps over 1 eV in r²SCAN, on three oxides and TiCoSb, whose gaps reach 2.2 eV, it fell short of all 14 measured coefficients, typically by a third. Those tests were with spin–orbit coupling."}, "notes": ["BoltzTraP2 interpolated the bands from 483 k-points that symmetry leaves distinct, and misses further points near the edges by about 1 meV.", "Each mass is that of one parabolic band with as many electrons and the same conductivity or Seebeck coefficient.", "The values without an axis are for grains of all orientations side by side.", "While one sign of carrier conducts, the coefficient depends on how the relaxation time changes with energy, and not on its length. The second set of values has scattering in proportion to the density of states, which in doped crystals missed measurements by more, nearly always falling short, and sometimes had the wrong sign.", "Doping only moves the Fermi level in the static crystal's bands, which is crude at 10²¹ per cm³. Phonon drag and polarons are left out, and whether the crystal can be so doped or so heated isn't calculated.", "The remaining notes are on the crystal's structure and ground state.", "Tb is calculated as trivalent, with its 4f electrons held in the core, so their moment and levels are left out. Its PAW file is pslibrary's, regenerated with an added f projector that was set by agreement with VASP.", "Tb's filled 4f level can really lie above the anions' bands, and narrow the gap greatly.", "The gap in r²SCAN is usually too narrow, unless a real 4f level lies inside it."], "caution": "Some of these results are doubtful; see the notes after them.", "structure": {"cell": {"a": 5.975, "c": 8.518}, "sites": [["Ba", "4d", 0, 0.5, 0.25], ["Tb", "2a", 0, 0, 0], ["Nb", "2b", 0, 0, 0.5], ["O", "4e", 0, 0, 0.2651], ["O", "8h", 0.2343, 0.2967, 0]], "relaxed_in": "r²SCAN", "starting_structure": "a measured one from the Crystallography Open Database"}, "values": {"net_doping_per_cm3": [1e+18, 1e+19, 1e+20, 1e+21], "seebeck_coefficient_microvolt_per_K": {"300 K": [-651, -453, -256, -85], "600 K": [-724, -526, -328, -139], "900 K": [-764, -566, -368, -174]}, "seebeck_coefficient_with_scattering_by_density_of_states_microvolt_per_K": {"300 K": [-631, -433, -235, -66], "600 K": [-700, -501, -304, -120], "900 K": [-741, -543, -345, -154]}, "seebeck_coefficient_by_axis_microvolt_per_K": {"a": {"300 K": [-657, -459, -263, -95], "600 K": [-735, -537, -339, -149], "900 K": [-774, -576, -378, -182]}, "c": {"300 K": [-645, -447, -249, -72], "600 K": [-711, -512, -314, -126], "900 K": [-750, -552, -354, -161]}}, "conductivity_over_relaxation_time_1e18_per_ohm_m_s": {"300 K": [0.038, 0.38, 3.8, 36], "600 K": [0.037, 0.37, 3.6, 35], "900 K": [0.035, 0.35, 3.5, 34]}, "conductivity_over_relaxation_time_by_axis_1e18_per_ohm_m_s": {"a": {"300 K": [0.029, 0.29, 2.9, 30], "600 K": [0.03, 0.3, 3.0, 30], "900 K": [0.03, 0.3, 3.0, 30]}, "c": {"300 K": [0.057, 0.57, 5.6, 48], "600 K": [0.05, 0.5, 5.0, 44], "900 K": [0.045, 0.45, 4.4, 41]}}, "fermi_level_above_the_conduction_band_bottom_eV": {"300 K": [-0.14, -0.08, -0.02, 0.09], "600 K": [-0.33, -0.21, -0.08, 0.08], "900 K": [-0.53, -0.35, -0.17, 0.05]}, "conductivity_mass_in_electron_masses": {"300 K": [0.74, 0.74, 0.74, 0.78], "600 K": [0.77, 0.77, 0.77, 0.8], "900 K": [0.81, 0.81, 0.81, 0.84]}, "seebeck_mass_in_electron_masses": {"300 K": [3.4, 3.4, 3.3, 3.0], "600 K": [3.0, 3.0, 3.0, 2.7], "900 K": [2.7, 2.7, 2.7, 2.5]}, "highest_power_factor_over_relaxation_time_1e10_W_per_m_K2_s": {"300 K": 31, "600 K": 69, "900 K": 100}, "doping_at_that_power_factor_per_cm3": {"300 K": 3e+20, "600 K": 7e+20, "900 K": 1e+21}, "seebeck_coefficient_at_that_power_factor_microvolt_per_K": {"300 K": -156, "600 K": -163, "900 K": -174}, "gap_of_these_bands_eV": 4.6}, "ground_state": {"method": "r²SCAN", "program": "our DFT code", "energy_above_hull_meV_per_atom": 0, "magnetic_order_without_4f_moments": "none"}, "notes_on_the_results": {"notes": ["The bands are r²SCAN's, corrected by a fit to HSE06's own levels at 62 k-points. Near the edges the fit misses a point that is left out of it by about 3 meV, on average.", "The bands have a gap of 4.60 eV, against a gap of 3.60 eV in r²SCAN. The 4f electrons of Tb are held in the core. That leaves out their moments, which would scatter the carriers, and their levels, which may lie in the gap and trap them.", "Within 0.3 eV of their bottom, the conduction bands have minima at the zone-boundary point k = (0.5, 0.5, 0) (one valley), at Γ (one valley) and at Γ (one valley, 0.08 eV higher). Here k is in the reciprocal axes of the conventional cell. Valleys with a barrier of under 15 meV between them count as one.", "These bands leave out spin–orbit coupling, which our DFT code can't give with the PAW files that we made to hold 4f in the core. It would change the coefficient wherever it splits or moves a band's edge. In VASP's r²SCAN, the bands have a gap of 3.59 eV with it, and a gap of 3.59 eV without.", "The highest power factor is sought among the dopings of 10¹⁷ to 10²¹ per cm³ that give the coefficient the carriers' own sign, and leave the Fermi level within 0.5 eV of the gap. At 900 K it is still rising at one of those limits."]}, "run_times": {"this_property": ["Our DFT code, r²SCAN single point with band energies, 3 runs (10 atoms, 4×4×4 k-mesh): from 4 s (bands at 4 k-points) to 12 s (bands at 14 k-points) on 4 vCPUs, summing to 28 s.", "Our DFT code, r²SCAN single point with band energies, 2 runs (10 atoms, 4×4×4 k-mesh): 14 s (bands at 216 k-points) and 19 s (bands at 252 k-points) on 16 vCPUs (Intel Xeon).", "Gaussian-process model of a hybrid's correction to the bands, 3 runs: 2 to 3 s each on 4 vCPUs (AMD EPYC), summing to 7 s.", "Our DFT code, HSE06 single point with band energies, 2 runs (10 atoms, 4×4×4 k-mesh, light settings): 3.8 min (bands at 20 k-points) and 4.1 min (bands at 28 k-points) on 16 vCPUs (Intel Xeon).", "BoltzTraP2, band interpolation and Boltzmann transport (10 atoms, 12 bands, 483 irreducible k-points): 5 s on 4 vCPUs (AMD EPYC).", "BoltzTraP2, band interpolation and search for valleys (10 atoms, 12 bands, 483 irreducible k-points): 3 s on 4 vCPUs (AMD EPYC).", "Together these used 2.3 vCPU-hours."]}}